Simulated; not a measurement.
{"formula": "BaW2TeO9", "space_group": "P2_1", "property": "orbital make-up of the electronic states", "method": {"name": "r²SCAN, with Löwdin's projections of the states", "program": "our DFT code", "known_error": "In our tests on 61 crystals, our DFT code and VASP agreed within 0.05 eV on a centre and 1 point on a share nine times in ten, but another choice of orbitals often changes a share by 10 to 60% of itself, and typically moves a centre by 0.1 eV, or by 0.3 for an early metal's d and 0.7 for a metal's p."}, "notes": ["Our DFT code projects the states on free atoms' orbitals, made orthogonal by Löwdin's method, and our own script averages over energy, so counts and shares are approximate.", "A shell's centre is the mean energy of the middle 80% of its filled states, over all its element's atoms, and its marks are the means around their 10% and 90% points. Its count includes its share of the bonds, so a formally empty shell has one too.", "What a shell has below the lowest energy that is counted, as in the 2s bands of N, O and F, is left out, so its count can be short.", "Energies are from the valence-band top, and states are counted down to −12 eV, or −17 for Ba 5p and Te 5s. A shell may have gaps between its marks, so its centre is a mean and needn't be a level. Weight in a distant band can pull a mark far out, and the centre too.", "The shares of the highest filled and the lowest empty state are means over any states that are degenerate with them. Those within 0.3 eV can differ, since a flatter band nearby can outweigh that state.", "The rest of the states lies in shells that aren't named, such as most elements' outer s, or in no orbital, as between the atoms. Most metals' empty p shells aren't projected on, so their neighbours' counts and shares take in part of that weight.", "The empty d shell of Ba is projected on for the shares, and not for the counts.", "The d shell of Ba is wide enough to take in part of the neighbours' states, so its weight in the filled states can be too high.", "These states are calculated without spin–orbit coupling, which would split Ba 5p, Te 5p and W 5d.", "The remaining notes are on the crystal's structure and ground state.", "A real form can lie above another if it is made at high pressure or temperature. DFT can also misrank two forms, as r²SCAN puts rutile above anatase, and hcp Co above bcc.", "In a wide-gap oxide of Ti, V, Nb, Ta, Mo or W, the gap in r²SCAN is typically 0 to 15% below the measured edge of absorption, by our tests."], "caution": "The crystal's structure or ground state is in some doubt; see the notes after the results.", "values": {"filled_shells": {"Ba 5p": {"electrons_per_atom": 5.9, "centre_eV": -10.15, "lower_mark_eV": -10.3, "upper_mark_eV": -9.2}, "W 5d": {"electrons_per_atom": 3.1, "centre_eV": -3.92, "lower_mark_eV": -5.6, "upper_mark_eV": -2.4}, "Te 5s": {"electrons_per_atom": 1.4, "centre_eV": -7.77, "lower_mark_eV": -9.9, "upper_mark_eV": -0.6}, "Te 5p": {"electrons_per_atom": 1.8, "centre_eV": -3.94, "lower_mark_eV": -5.8, "upper_mark_eV": -0.8}, "O 2p": {"electrons_per_atom": 4.9, "centre_eV": -2.33, "lower_mark_eV": -5.1, "upper_mark_eV": -0.5}}, "shares_within_0.3_eV_of_the_valence_band_top_percent": {"O 2p": 83, "Te 5s": 7, "Te 5p": 6, "W 5d": 1, "the rest": 2}, "shares_within_0.3_eV_of_the_conduction_band_bottom_percent": {"W 5d": 59, "O 2p": 24, "Te 5p": 10, "Ba 5d": 1, "the rest": 6}, "shares_of_the_highest_filled_state_percent": {"O 2p": 82, "Te 5s": 8, "Te 5p": 7, "the rest": 3}, "shares_of_the_lowest_empty_state_percent": {"W 5d": 52, "O 2p": 21, "Te 5p": 18, "Ba 5d": 2, "the rest": 6}}, "structure": {"cell": {"a": 5.518, "b": 7.471, "c": 8.914, "beta": 90.38}, "sites": [["Ba", "2a", 0.2339, 0, 0.4372], ["W", "2a", 0.2797, 0.5201, 0.2638], ["W", "2a", 0.2777, 0.6985, 0.8243], ["Te", "2a", 0.1231, 0.2588, 0.9134], ["O", "2a", 0.0117, 0.144, 0.7037], ["O", "2a", 0.0399, 0.4813, 0.8289], ["O", "2a", 0.0494, 0.3413, 0.1254], ["O", "2a", 0.2074, 0.6779, 0.0564], ["O", "2a", 0.2123, 0.7195, 0.6314], ["O", "2a", 0.2692, 0.3719, 0.416], ["O", "2a", 0.4668, 0.9047, 0.8562], ["O", "2a", 0.4826, 0.0463, 0.1712], ["O", "2a", 0.478, 0.6844, 0.3334]], "relaxed_in": "r²SCAN", "starting_structure": "a measured one from the Crystallography Open Database"}, "ground_state": {"method": "r²SCAN", "program": "our DFT code", "energy_above_hull_meV_per_atom": 8, "magnetic_order": "none"}, "notes_on_the_results": {"notes": ["The highest energy at which Ba 5p holds most of the states is −10.03 eV, and the next band begins 0.35 eV above that.", "The remaining notes are on the crystal's structure and ground state.", "The crystal lies 8 meV per atom above another structure of this formula, in space group Pnma."]}, "run_times": {"this_property": ["Our DFT code, r²SCAN single point with density of states, 2 runs (26 atoms, 60 k-points, 560-point k-mesh for the density of states): 2.0 to 2.7 min each on 16 vCPUs (AMD EPYC).", "Of these, the runs added for the analysis of the shells (methods run: r²SCAN) used 32 vCPU-minutes.", "Of these, the runs added for the analysis of the band edges (methods run: r²SCAN) used 43 vCPU-minutes.", "A calculation may also rest on runs that weren't added for it."]}}